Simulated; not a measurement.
{"formula": "MgZn3Se4", "space_group": "P-43m", "property": "point defect", "of": {"defect": "Li on Zn's site"}, "method": {"name": "r²SCAN supercell at one k-point, searched from several starting structures in PBEsol, corrected for its size, and set against HSE06's band edges, with the energies of the states that are stable or nearly so from a larger supercell of 96 atoms", "program": "VASP 6.6.1, with our DFT code for the band edges and the permittivity, and pydefect 0.10.1 for the correction", "known_error": "Twenty-four acceptors' levels were 0.26 eV from measured ones on average, and mostly too deep, and localised holes were up to 0.8 eV too deep; formation energies were 0.5 eV off for Schottky and Frenkel pairs, nearly all in halides, and a like calculation of neutral oxygen vacancies was 0.8 eV off; those tests had no larger supercell, with which 21 acceptors' error fell from 0.22 to 0.16 eV."}, "notes": ["Charges from +1 to −1 were calculated, in a supercell of 48 atoms whose images lie 9.9 Å apart. There, at one mean-value k-point, away from Γ, VASP relaxed nine defect structures with PBEsol, and then, with r²SCAN, the best at each charge that the defect held. A relaxation stops, often at its first step in the second functional, once it is predicted to gain under 4 meV more in the first or 8 meV in the second, and that gain is counted. One that runs out of steps may have up to 50 meV left. The size correction (after Kumagai and Oba) uses a static permittivity of 8.8.", "The remaining notes are on the crystal's structure and ground state.", "The gap in r²SCAN is typically 20 to 30% too narrow, by our tests."], "caution": "Some of these results are doubtful; see the notes after them.", "values": {"host_band_gap_eV": 2.63, "stable_charges": [0, -1], "further_charges_may_be_stable": true, "transition_levels": [{"charges": "0/-1", "above_valence_band_eV": 0.4, "below_conduction_band_eV": 2.24, "kind": "hole localised at the defect"}], "formation_energy_with_fermi_level_at_valence_band_top_eV": {"+1": 1.22, "0": 0.99, "-1": 1.39}, "formation_energy_with_fermi_level_in_mid_gap_eV": 0.07, "growth_for_these_energies": {"favours_the_defect": "most", "chemical_potentials_from_elements_at_0_K_eV": {"Li": -2.13, "Zn": -1.67}, "in_equilibrium_with": ["the phases into which the crystal would decompose, in its place", "solid ZnSe from the Materials Project", "solid Li₂Se from the Materials Project", "solid MgSe₂ from the Materials Project"]}, "unpaired_electrons": {"0": 1, "-1": 0}}, "structure": {"cell": {"a": 5.738}, "sites": [["Mg", "1a", 0, 0, 0], ["Zn", "3c", 0, 0.5, 0.5], ["Se", "4e", 0.2562, 0.2562, 0.2562]], "relaxed_in": "r²SCAN", "starting_structure": "an ordered model of a disordered alloy, made by putting other elements into a structure from the Materials Project or the Crystallography Open Database and relaxing it with the learned potential PET-OMat"}, "ground_state": {"method": "r²SCAN", "program": "our DFT code", "energy_above_hull_meV_per_atom": 14, "magnetic_order": "none"}, "notes_on_the_results": {"notes": ["Aligned by the mean electrostatic potential, HSE06's valence-band top lies 0.34 eV below r²SCAN's, and its conduction-band bottom 0.17 eV above r²SCAN's, whose gap is 2.12 eV with the supercell's settings. Unless it is said below, a deep level stays put while those edges move, so its depth changes by that edge's shift.", "With r²SCAN, VASP also relaxed the states that are stable or nearly so in a larger supercell, of 96 atoms whose images lie 14.1 Å apart, and corrected them likewise. That changed their energies by −0.04 eV at +1, −0.06 eV at 0 with the hole trapped and −0.01 eV at −1. The results include those changes, while the structures, the relaxation that follows a capture and any other state's energy are the first cell's. Counting from the valence-band top, the first cell alone gave (0/−1) at 0.35 eV.", "At the level (0/−1) the hole is localised on a single Se (one with 1 Li, 1 Mg and 2 Zn neighbours). Its energy is taken from the orbital that it empties, in the distorted cell with that orbital filled, since r²SCAN would spread it out, and moves with the valence-band top from r²SCAN to HSE06. It isn't known whether the defect can turn positive, since no starting structure put a second hole into the first one's distortion.", "At a charge of −1, it has 4 Se at 2.50 Å, where Zn had 4 Se at 2.46 Å. At a charge of 0 the defect has the localised hole. 58% of its orbital is on one Se. The Se's 2 bonds to Zn, of 2.42 Å, lengthen by 0.06 Å, its bond to Li, of 2.50 Å, lengthens by 0.43 Å, and its bond to Mg, of 2.51 Å, lengthens by 0.09 Å. The Se moves 0.31 Å relative to those neighbours.", "At a charge of +1 it or the atoms near it can rearrange, but the best such structure that was found misses being stable by 0.22 eV where it comes nearest: it has 4 Se at 2.38 to 2.52 Å, where Zn had 4 Se at 2.46 Å, and lies 0.5 Å off the site, and 2 Se atoms have moved 0.8 to 0.9 Å off their sites.", "These energies put the crystal 14 meV per atom above its competing phases of other formulas, which is within the functional's error, so it is taken as level with them, which narrows the chemical potentials' range or fixes them.", "The following capture's numbers are only for information, and aren't settled, since the carrier is loosely trapped, and in GaN such a one's emission came out 0.8 eV too low. At a charge of 0 the defect can capture an electron from the conduction-band bottom, which frees 2.24 eV. The atoms then move, by 3.6 amu^½ Å in mass-weighted distance, and give 0.49 eV to phonons, so the emission peaks at 1.74 eV. Of that relaxation, 0.11 eV is the correction for the cell's size, mostly for the ions' polarisation beyond it. The motion and its forces are only those within the cell. By the forces that set off that motion, the phonons' mean energy is 26 meV, and so the Huang–Rhys factor is 19. That makes the band 0.27 eV wide at half its height in the cold, and 0.39 eV at 300 K. The two states' parabolas cross 1.5 eV up, which is the classical barrier to capture without light. Any error in HSE06's gap passes into these energies.", "With the Fermi level less than 1.24 eV below the conduction-band bottom its energy is below zero, so it would form until it had pushed the Fermi level back.", "In GaN, two holes that spread as far over their neighbours as this one still came out about 0.2 eV too deep in the larger supercell. Only the nearest neighbours are listed, so longer bonds may be left out. HSE06 often makes so wide a gap too narrow, by a few tenths of an eV or, in the widest, by over 2 eV, so levels may lie further from one edge or both than is given, and one just inside the true gap may be missed. The edges' error also passes into the formation energies of charged states, and of those with a shallow or localised carrier.", "Another form of this crystal is 2 meV per atom lower, so this one may be unstable to a distortion that this supercell can't hold."]}, "run_times": {"this_property": ["Our DFT code, r²SCAN single point (8 atoms, 54 k-points): 3 s on 4 vCPUs (AMD EPYC 9R45).", "Our DFT code, HSE06 single point (8 atoms, 54 k-points): 18 s on 16 vCPUs (AMD EPYC).", "Our DFT code, r²SCAN single point with band energies (8 atoms, 5×5×5 k-mesh, bands at 4 k-points): 8 s on 4 vCPUs (AMD EPYC).", "Our DFT code, r²SCAN DFPT Γ-point phonons, permittivity and Born charges with their ground state (8 atoms, 5×5×5 k-mesh, further k-points of its own for the field's response): 76 s on 4 vCPUs (Intel Xeon 6975P-C).", "pydefect, finite-size charge corrections, 16 runs: 2 to 3 s each on 4 vCPUs, summing to 37 s.", "Its runs, timed or not, include those on the perfect crystal, and any on an element, but not those behind its hull of competing phases."]}}